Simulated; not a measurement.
{"formula": "LaYNiCu", "space_group": "Amm2", "property": "electric field gradients and quadrupole couplings", "method": {"name": "r²SCAN", "program": "our DFT code", "known_error": "In our tests on 74 crystals, 83 quadrupole couplings of various elements lay typically 10% from the measured ones, and within 25% four times in five, though small ones can be far off."}, "notes": ["The gradients are for atoms at rest. Vzz is the tensor's principal value of largest size. A coupling is the size of eQVzz/h, for the isotope's tabulated quadrupole moment Q (Stone, IAEA, INDC(NDS)-0833, 2021).", "The gradient at Ni is less sure than the known error says. In our repeats of gradients over 0.3 × 10²¹ V/m² that passed our other checks, our DFT code's and VASP's sizes differed by over a quarter at 17 of 48 sites of Ni and 12 of 44 of Ir, against 4% of all others."], "caution": "Some of these results are doubtful; see the notes after them.", "structure": {"cell": {"a": 4.382, "b": 3.813, "c": 10.698}, "sites": [["La", "2a", 0, 0, 0], ["Y", "2b", 0.5, 0, 0.272], ["Ni", "2b", 0.5, 0, 0.5732], ["Cu", "2a", 0, 0, 0.7105]], "relaxed_in": "r²SCAN", "starting_structure": "a calculated one from the Alexandria database"}, "values": {"sites": {"La": {"Vzz_1e21_V_per_m2": -4.34, "asymmetry": 0.01, "isotope": "139La", "quadrupole_coupling_size_MHz": 21.6, "highest_NQR_line_MHz": 4.63}, "Y": {"Vzz_1e21_V_per_m2": 2.63, "asymmetry": 0.02}, "Ni": {"Vzz_1e21_V_per_m2": 4.36, "asymmetry": 0.06, "isotope": "61Ni", "quadrupole_coupling_size_MHz": 17.1, "highest_NQR_line_MHz": 8.55}, "Cu": {"Vzz_1e21_V_per_m2": -5.48, "asymmetry": 0.13, "Vzz_axis": "along a", "isotope": "63Cu", "quadrupole_coupling_size_MHz": 29.1, "highest_NQR_line_MHz": 14.6}}}, "ground_state": {"method": "r²SCAN", "program": "our DFT code", "energy_above_hull_meV_per_atom": 24, "magnetic_order": "none"}, "notes_on_the_results": {"notes": ["By Löwdin's projections, Cu's d orbitals hold 9.68 electrons, and dxy + dx²−y² − (dxz + dyz)/2 − dz² is 0.00, with z along the axis of Vzz. These counts move charge from anions to cations, so they compare only between sites with like neighbours, and to about 0.03 electron. A positive imbalance makes Vzz more positive, but uneven p orbitals, which aren't counted, often outweigh it.", "At La, Y and Ni, a coarser mesh of k-points may change the gradient by up to a quarter, or by 0.04 × 10²¹ V/m² where it is small."]}, "run_times": {"this_property": ["Our DFT code, r²SCAN single point with electric field gradients, 2 runs (4 atoms): 31 s (4,680 k-points) and 62 s (11,616 k-points) on 16 vCPUs (AMD EPYC).", "Our DFT code, r²SCAN single point (4 atoms, 2,352 k-points): 71 s on 4 vCPUs (AMD EPYC).", "Together these used 30 vCPU-minutes."]}}